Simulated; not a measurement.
{"formula": "PbO", "space_group": "Pmn2_1", "property": "band gap", "method": {"name": "HSE06, without phonons or spin–orbit coupling, but for the values that name the coupling", "program": "dft", "known_error": "In our tests on 56 compounds of Tl, Pb or Bi, HSE06 without spin–orbit coupling missed the measured gap by 0.5 eV on average, and was usually too wide."}, "notes": ["HSE06's band edges were sought on its k-mesh, at points where the ground state's bands lie at or near their edges, and where its own levels pointed to a narrower gap. So a place that symmetry doesn't fix is usually taken from those bands, and is only rough.", "The change that spin–orbit coupling makes to the gap is from HSE06 made self-consistent with it.", "In our tests on 16 gaps under 4 eV, HSE06 with the coupling was 0.2 eV narrower than measured on average, and it can be 1 eV narrower in an ionic crystal.", "Coordinates of k are in the reciprocal axes of the conventional cell."], "caution": "The crystal's structure or ground state is in some doubt; see the notes after the results.", "values": {"band_gap_eV": 2.58, "gap_type": "indirect", "valence_top_at": "Γ", "conduction_bottom_at": "near k = (0, 0.49, 0.4)", "least_direct_gap_eV": 2.85, "least_direct_gap_at": "near k = (0, 0.5, 0.37)", "band_gap_with_spin_orbit_eV": 2.38, "least_direct_gap_with_spin_orbit_eV": 2.64}, "measured": ["Measured on PbO (phase not stated): band gap 2.8 eV.", "Measured on PbO (tetragonal, P4/nmm): band gap 1.9 eV (indirect).", "Measured on PbO (litharge (α, tetragonal), P4/nmm): band gap 1.9 eV.", "Measured on PbO (P4/nmm): smallest direct gap 2.84 eV (300 K, optical absorption)."], "structure": {"cell": {"a": 3.489, "b": 6.042, "c": 3.567}, "sites": [["Pb", "2a", 0, 0.2292, 0], ["O", "2a", 0, 0.8657, 0.0882]], "relaxed_in": "r²SCAN+rVV10", "starting_structure": "a calculated one from the Alexandria database"}, "ground_state": {"method": "r²SCAN+rVV10", "program": "dft", "energy_above_hull_meV_per_atom": 35, "band_gap_eV": 2.08, "band_gap_with_spin_orbit_eV": 1.88, "magnetic_order": "none"}, "notes_on_the_results": {"notes": ["The remaining notes are on the crystal's structure and ground state.", "The crystal lies 35 meV per atom above another structure of this formula, a measured one (COD 9012701) in space group P4/nmm."]}, "run_times": {"this_property": ["HSE06 single point with band energies, 2 runs (4 atoms): 9 s (75 k-points, bands at 3 k-points) and 13 s (128 k-points, bands at 7 k-points) on 16 vCPUs (AMD EPYC).", "HSE06+SOC single point with band energies (4 atoms, 75 k-points, bands at 3 k-points): 32 s on 16 vCPUs (AMD EPYC).", "Together these used 14 vCPU-minutes."]}}